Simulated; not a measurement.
{"formula": "Hf3Cu2Al4", "space_group": "C2/m", "property": "relaxed structure and formation energy", "method": {"name": "r²SCAN", "program": "dft", "known_error": "On alloys and other crystals with few anions or none in our tests, it missed measured formation enthalpies by 0.05 eV per atom and volumes by 1.5% on average. Its competing phases and elements may have used any of our builds. Put on one zero, their energies agreed within 0.13 meV per atom in nine of ten, but about one magnetic run in fifty ended in another state."}, "notes": ["A learned potential took the relaxation's first steps, and DFT finished it. No distortion of lower symmetry was looked for, except any that an order of spins or orbitals brings, so the crystal may be unstable against one.", "The values with spin–orbit coupling rest on a further run, with no atom moved. All the others leave it out.", "The hull is built from a list of measured and predicted phases of these elements, in the same method. Most of those were relaxed by a learned potential and then loosely by DFT, which in a few left the potential's cell as it was.", "In our tests the cohesive energies of 22 transition metals missed by 0.4 eV per atom on average, and a compound carries its elements' errors in proportion.", "The states at the Fermi level are averaged over about 0.1 eV.", "A label such as Hf1 counts that element's sites, in the structure's order.", "The formation energy is relative to hcp Hf, fcc Cu and fcc Al.", "Our list of phases has no other structure of this formula, so none was compared."], "values": {"formation_energy_eV_per_atom": -0.425, "energy_above_hull_meV_per_atom": 57, "cohesive_energy_eV_per_atom": 5.01, "band_gap_eV": 0.0, "states_at_fermi_level_per_eV_per_atom": 0.4, "unenhanced_sommerfeld_coefficient_mJ_per_K2_per_mol_of_atoms": 0.95, "density_g_per_cm3": 8.54, "volume_Å3_per_atom": 16.65, "magnetic_order": "none", "formation_energy_with_spin_orbit_eV_per_atom": -0.424, "band_gap_with_spin_orbit_eV": 0.0, "states_at_fermi_level_with_spin_orbit_per_eV_per_atom": 0.41, "dimensions_of_bonding": 3, "is_polar": false, "nearest_neighbours_Å": {"Cu–Al": 2.42, "Hf–Cu": 2.87, "Hf–Al": 2.89}, "neighbours": {"Hf1": "8 Al (4 at 2.90, 2 at 2.93 and 2 at 2.99 Å), 4 Cu at 2.99 Å and 2 Hf at 3.15 Å", "Hf2": "4 Cu (1 at 2.87 and 3 at 2.94 Å), 8 Al at 2.89 to 2.96 Å and 2 Hf at 3.07 and 3.15 Å", "Cu": "4 Al (1 at 2.42, 2 at 2.45 and 1 at 2.93 Å) and 6 Hf (1 at 2.87, 3 at 2.94 and 2 at 2.99 Å)", "Al1": "3 Cu (2 at 2.45 and 1 at 2.93 Å), 1 Al at 2.61 Å and 6 Hf at 2.91 to 2.96 Å", "Al2": "1 Cu at 2.42 Å, 2 Al at 2.56 Å and 6 Hf at 2.89 to 2.99 Å"}, "shortest_distances_of_other_pairs_Å": {"Cu–Cu": 3.84}, "lowest_mixture_of_other_formulas": [{"formula": "Hf2CuAl3", "space_group": "R-3m", "share_of_atoms": 0.667, "formation_energy_eV_per_atom": -0.502, "structure_is_from": "the Materials Project"}, {"formula": "HfCuAl", "space_group": "P-62m", "share_of_atoms": 0.333, "formation_energy_eV_per_atom": -0.441, "structure_is_from": "Alexandria"}], "energy_above_that_mixture_meV_per_atom": 57}, "structure": {"cell": {"a": 9.688, "b": 4.307, "c": 8.064, "beta": 117.06}, "sites": [["Hf", "2a", 0, 0, 0], ["Hf", "4i", 0.3405, 0, 0.328], ["Cu", "4i", 0.3796, 0, 0.7113], ["Al", "4i", 0.069, 0, 0.394], ["Al", "4i", 0.282, 0, 0.9387]], "relaxed_in": "r²SCAN", "before_relaxation": {"source": "a calculated one from the Alexandria database", "space_group": "C2/m", "cell": {"a": 9.734, "b": 4.347, "c": 8.12, "beta": 117.42}, "sites": [["Hf", "2a", 0, 0, 0], ["Hf", "4i", 0.3397, 0, 0.3284], ["Cu", "4i", 0.3816, 0, 0.7133], ["Al", "4i", 0.0677, 0, 0.3931], ["Al", "4i", 0.2818, 0, 0.9393]]}}, "notes_on_the_results": {"notes": ["No lower state came from starting with parallel or opposed spins."]}, "run_times": {"relaxation_and_ground_state": ["The learned potential PET-MAD, first guess at the structure, which DFT may not use (9 atoms): 10 s on 4 vCPUs (Intel Xeon).", "r²SCAN single point, 4 runs (9 atoms): from 12 s (72 k-points, spin-polarised) to 14 s (240 k-points, light settings) on 4 vCPUs (AMD EPYC), summing to 52 s.", "r²SCAN single point, 9 runs: from 7 s (9 atoms, 240 k-points, spin-polarised, light settings) to 26 s (18 atoms, 120 k-points, spin-polarised, light settings) on 16 vCPUs (AMD EPYC), summing to 1.9 min.", "r²SCAN relaxation (9 atoms, 240 k-points, 6 steps): 12 s on 16 vCPUs (AMD EPYC).", "r²SCAN single point with band energies (9 atoms, 288 k-points, bands at 414 k-points): 13 s on 16 vCPUs (AMD EPYC).", "r²SCAN single point with density of states (9 atoms, 144 k-points, 1,152-point k-mesh for the density of states): 10 s on 16 vCPUs (AMD EPYC).", "r²SCAN+SOC single point with density of states (9 atoms, 144 k-points, 1,152-point k-mesh for the density of states): 43 s on 16 vCPUs (AMD EPYC).", "Together these used 56 vCPU-minutes."]}}